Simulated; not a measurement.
{"material": "Tl on AlGaN₂(000-1)", "family": "contacts to nitride semiconductors", "design": {"semiconductor": "AlGaN2", "face": "(000-1)", "contact": "Tl"}, "name": "Tl on AlGaN₂(000-1)", "semiconductor": "AlGaN2", "semiconductor_face": "(000-1)", "contact": "Tl", "contact_structure": "hcp", "contact_space_group": "P6_3/mmc", "spin": "none, so any magnetic order is left out", "terminating_element": null, "segregated_element": null, "method": "Periodic cells of alternating semiconductor and contact, each with two interfaces and its own orientation of the contact, which takes the strain. The learned potential PET-MAD chose each cell's endings and arrangement. Our DFT code then relaxed all but the semiconductor's middle in r²SCAN (PAW, 480 eV). A barrier joins r²SCAN's Fermi level to the bulk's HSE06 band edges through the electrostatic potential in that middle, with spin–orbit coupling in the valence edge. It is the named face's, and the interface energy is the mean of that face's and the opposite one's. The interface energy is against the bulk semiconductor and the strained contact, whose strain energy is the learned potential's, at the chemical potentials given, which are in the middle of any range that is left free, and against the pure element for any added atoms. That with no reservoir has each cell at the potentials that favour it least, of those that the two crystals allow with the difference between the two mixed elements held as given. A relaxation has settled once its forces are under 0.12 eV/Å and the next step promises under 0.03 eV, or once they are under 0.35 eV/Å and two steps have gained under 0.03 eV.", "check_against_measurements": {"summary": "This method failed its comparison with measurements on such contacts. Against published electron barriers of 13 contacts on GaN and AlN, it was 1.16 eV off (root mean square), though studies of n-type and p-type layers differ by more than that among themselves. Within one study, the difference between two contacts was 1.00 eV off, which is worse than the 0.42 eV of predicting none. AlGaN₂, BN, most compounds and interface energies are unchecked. That comparison came before the search was made to favour stoichiometric faces, and a rerun of most of its cases was still worse than predicting none. The calculated gaps of GaN and AlN are 3.15 and 5.61 eV, against a measured 3.43 (Liu et al., MRS Proceedings) and 6.02 (Physical Review B 82, 075208, 2010). So these values are this method's, and aren't known to be a real contact's.", "properties": {}}, "notes": ["with one cell, the barrier is that of the arrangement found, and another search could give a different one", "across this face the ordered alloy is a stack of pure planes, and each face is tried with only three of its four endings, so which parent compound's layer the contact meets, and a surplus of up to a plane, needn't be a preference", "on this polar face the barrier is rough, as the potential's slope in the semiconductor's middle is followed in a straight line to the face", "every interface is clean and at 0 K; the search lets the outer 3 to 4 Å of each crystal mix, which for a reactive metal can take up most or all of the contact, as that may be only 11 Å thick", "the search is short and can miss the lowest arrangement, and the barriers have no image lowering or band bending", "the k-mesh is shifted to leave out the zone's centre, so states at a band's very edge aren't sampled; a negative barrier means that the Fermi level lies in the band, and its size is rough", "VASP supplied the band edges' small steps from the k-mesh to the true extrema, and the spin–orbit shift", "the two mixed elements' chemical potentials differ as the energies of formation of AlN and GaN do, or as nearly as the contact allows", "in choosing the cells, any more or less N than a stoichiometric face has was priced at whichever end of the semiconductor's range of chemical potentials favours it least", "AlGaN₂ is an ordered crystal, which stands for the alloy with equal parts", "the search could add or remove outer atoms, so the element that meets the contact needn't be the one that usually ends this face"], "electron_barrier_eV": 3.08, "hole_barrier_eV": 1.11, "hse06_band_gap_eV": 4.18, "interface_energy_J_per_m2": 2.1, "interface_energy_with_no_reservoir_J_per_m2": 2.1, "values_are": "means over the cells", "cells_without_a_result": 0, "barrier_standard_error_eV": 0.27, "barrier_standard_error_is": "from the 0.27 eV by which such a contact's cells usually scatter", "chemical_potentials_against_the_elements_eV": {"Al": -2.6, "Ga": -0.65, "N": -0.65, "Tl": 0.0}, "cells": [{"contact_face": "(0001)", "contact_strains_percent": [2.8, 2.8], "area_angstrom2": 34.3, "formula": "Al20Ga16N36Tl19", "electron_barrier_eV": 3.08, "hole_barrier_eV": 1.11, "interface_energy_J_per_m2": 2.1, "rough_electron_barrier_at_the_opposite_face_eV": 0.57, "k_mesh": [6, 6, 1], "largest_force_eV_per_angstrom": 0.074, "relaxation_settled": true, "thickest_mixed_layer_angstrom": 0.0, "contact_atoms": 19, "contact_atoms_over_3.6_angstrom_from_the_semiconductors": 12, "structure_from_the_learned_potential": {"lattice_angstrom": [[6.291, 0.0, 0.0], [3.145, 5.448, 0.0], [-2.132, -1.972, 39.861]], "species": ["Tl", "Tl", "Tl", "Tl", "Tl", "Tl", "Al", "N", "N", "N", "N", "Al", "Al", "Al", "Ga", "Ga", "N", "N", "N", "N", "Ga", "Ga", "Al", "Al", "Al", "Al", "N", "N", "N", "N", "Ga", "Ga", "Ga", "Ga", "N", "N", "N", "N", "Al", "Al", "Al", "Al", "N", "N", "N", "N", "Ga", "Ga", "Ga", "Ga", "N", "N", "N", "N", "Al", "Al", "Al", "Al", "N", "N", "N", "N", "Ga", "Ga", "Ga", "Ga", "N", "N", "N", "N", "Al", "Al", "Al", "Al", "N", "N", "N", "N", "Tl", "Tl", "Tl", "Tl", "Tl", "Tl", "Tl", "Tl", "Tl", "Tl", "Tl", "Tl", "Tl"], "cartesian_positions_angstrom": [[2.43, 2.706, -15.7], [5.649, 4.521, -15.714], [5.625, 0.874, -15.747], [3.568, 1.019, -13.127], [6.586, 2.704, -13.103], [3.595, 4.488, -13.136], [3.154, 0.016, -10.437], [3.138, 3.604, -9.916], [6.279, 3.649, -9.915], [1.571, 0.905, -9.917], [4.74, 0.906, -9.914], [7.845, 2.718, -10.446], [4.721, 2.719, -10.485], [3.156, 5.428, -10.431], [1.572, 0.906, -7.908], [4.725, 0.908, -7.91], [7.858, 2.722, -7.293], [4.719, 2.721, -7.288], [3.148, 5.439, -7.294], [6.294, 5.453, -7.292], [6.286, 3.636, -7.91], [3.144, 3.62, -7.909], [0.002, -0.004, -5.37], [7.862, 2.723, -5.369], [6.293, 5.45, -5.37], [4.72, 2.723, -5.368], [4.72, 0.906, -4.829], [6.29, 3.633, -4.829], [1.572, 0.906, -4.83], [3.145, 3.628, -4.828], [4.718, 0.908, -2.846], [6.291, 3.632, -2.846], [1.573, 0.908, -2.846], [3.145, 3.632, -2.846], [0.0, 0.0, -2.178], [7.864, 2.724, -2.178], [6.291, 5.448, -2.178], [4.718, 2.724, -2.178], [0.0, 0.0, -0.286], [7.864, 2.724, -0.286], [6.291, 5.448, -0.286], [4.718, 2.724, -0.286], [4.718, 0.908, 0.286], [6.291, 3.632, 0.286], [1.573, 0.908, 0.286], [3.145, 3.632, 0.286], [4.718, 0.908, 2.252], [6.291, 3.632, 2.252], [1.573, 0.908, 2.252], [3.145, 3.632, 2.252], [0.0, 0.0, 2.919], [7.864, 2.724, 2.919], [6.291, 5.448, 2.919], [4.718, 2.724, 2.919], [0.001, 0.0, 4.818], [7.865, 2.724, 4.818], [6.292, 5.448, 4.818], [4.719, 2.724, 4.818], [4.718, 0.908, 5.386], [6.291, 3.632, 5.386], [1.573, 0.908, 5.386], [3.146, 3.632, 5.386], [4.719, 0.909, 7.354], [3.146, 3.633, 7.354], [1.573, 0.909, 7.354], [6.291, 3.633, 7.354], [1.573, 2.725, 8.006], [4.718, 2.725, 8.007], [6.291, 0.001, 8.007], [3.146, 0.001, 8.007], [1.574, 2.725, 9.908], [3.147, 0.001, 9.909], [4.719, 2.726, 9.909], [0.002, 0.001, 9.909], [4.719, 0.909, 10.453], [6.292, 3.633, 10.452], [3.145, 3.633, 10.453], [1.573, 0.908, 10.453], [4.724, 0.918, 12.802], [3.136, 3.635, 12.808], [1.579, 0.902, 12.807], [6.29, 3.636, 12.808], [7.735, 2.525, 15.799], [4.607, 4.334, 15.808], [4.59, 0.679, 16.015], [6.611, 4.229, 18.703], [6.668, 0.642, 18.675], [3.459, 2.49, 18.656], [7.704, 2.447, 21.419], [4.53, 4.28, 21.404], [4.544, 0.66, 21.354]]}, "structure_relaxed_in_r2scan": {"lattice_angstrom": [[6.291, 0.0, 0.0], [3.145, 5.448, 0.0], [-2.031, -2.265, 39.689]], "species": ["Tl", "Tl", "Tl", "Tl", "Tl", "Tl", "Al", "N", "N", "N", "N", "Al", "Al", "Al", "Ga", "Ga", "N", "N", "N", "N", "Ga", "Ga", "Al", "Al", "Al", "Al", "N", "N", "N", "N", "Ga", "Ga", "Ga", "Ga", "N", "N", "N", "N", "Al", "Al", "Al", "Al", "N", "N", "N", "N", "Ga", "Ga", "Ga", "Ga", "N", "N", "N", "N", "Al", "Al", "Al", "Al", "N", "N", "N", "N", "Ga", "Ga", "Ga", "Ga", "N", "N", "N", "N", "Al", "Al", "Al", "Al", "N", "N", "N", "N", "Tl", "Tl", "Tl", "Tl", "Tl", "Tl", "Tl", "Tl", "Tl", "Tl", "Tl", "Tl", "Tl"], "cartesian_positions_angstrom": [[2.462, 2.759, -15.642], [5.655, 4.582, -15.67], [5.674, 0.919, -15.664], [3.658, 0.852, -13.151], [6.691, 2.624, -13.103], [3.666, 4.386, -13.122], [3.153, 0.016, -10.482], [3.131, 3.608, -9.915], [6.276, 3.651, -9.909], [1.571, 0.905, -9.914], [4.74, 0.91, -9.917], [7.837, 2.719, -10.482], [4.719, 2.725, -10.525], [3.156, 5.43, -10.483], [1.572, 0.906, -7.926], [4.726, 0.91, -7.93], [7.854, 2.723, -7.284], [4.716, 2.723, -7.281], [3.147, 5.44, -7.286], [6.295, 5.454, -7.284], [6.283, 3.639, -7.927], [3.14, 3.621, -7.929], [0.0, -0.002, -5.376], [7.861, 2.724, -5.376], [6.292, 5.45, -5.376], [4.717, 2.724, -5.375], [4.72, 0.908, -4.821], [6.29, 3.633, -4.821], [1.572, 0.907, -4.822], [3.144, 3.63, -4.821], [4.718, 0.908, -2.846], [6.291, 3.632, -2.846], [1.573, 0.908, -2.846], [3.145, 3.632, -2.846], [0.0, 0.0, -2.178], [7.864, 2.724, -2.178], [6.291, 5.448, -2.178], [4.718, 2.724, -2.178], [0.0, 0.0, -0.286], [7.864, 2.724, -0.286], [6.291, 5.448, -0.286], [4.718, 2.724, -0.286], [4.718, 0.908, 0.286], [6.291, 3.632, 0.286], [1.573, 0.908, 0.286], [3.145, 3.632, 0.286], [4.718, 0.908, 2.252], [6.291, 3.632, 2.252], [1.573, 0.908, 2.252], [3.145, 3.632, 2.252], [0.0, 0.0, 2.919], [7.864, 2.724, 2.919], [6.291, 5.448, 2.919], [4.718, 2.724, 2.919], [0.002, 0.001, 4.822], [7.865, 2.725, 4.822], [6.292, 5.449, 4.822], [4.72, 2.725, 4.822], [4.72, 0.909, 5.382], [6.293, 3.633, 5.382], [1.575, 0.909, 5.382], [3.148, 3.633, 5.381], [4.722, 0.91, 7.355], [3.149, 3.634, 7.355], [1.577, 0.91, 7.356], [6.295, 3.634, 7.356], [1.577, 2.726, 8.002], [4.722, 2.725, 8.002], [6.295, 0.002, 8.002], [3.15, 0.002, 8.002], [1.579, 2.727, 9.911], [3.149, 0.0, 9.91], [4.725, 2.729, 9.91], [0.009, 0.001, 9.91], [4.724, 0.91, 10.446], [6.297, 3.634, 10.445], [3.152, 3.635, 10.449], [1.579, 0.912, 10.447], [4.747, 0.92, 12.789], [3.145, 3.624, 12.818], [1.595, 0.893, 12.814], [6.305, 3.645, 12.814], [7.646, 2.521, 15.877], [4.527, 4.339, 15.886], [4.476, 0.708, 16.003], [6.559, 4.383, 18.701], [6.612, 0.735, 18.601], [3.443, 2.566, 18.608], [7.729, 2.436, 21.304], [4.537, 4.257, 21.334], [4.602, 0.633, 21.311]]}}], "run_times": ["structure search with the learned potential PET-MAD (91 atoms): 487 s on 16 vCPUs (AMD EPYC).", "r²SCAN relaxation in our DFT code (91 atoms): 221 s on 16 vCPUs (AMD EPYC).", "r²SCAN single point in our DFT code (91 atoms): 354 s on 16 vCPUs (AMD EPYC)."]}